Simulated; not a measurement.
{"formula": "CrTaO4", "space_group": "C2/m", "property": "band gap and magnetic moments under pressure", "method": {"name": "r²SCAN+U (U = 1 eV on Cr), from cells of slightly less and more volume with the shape and atoms relaxed, at 0 K", "program": "dft", "known_error": "In our tests of r²SCAN on nine mostly stiff crystals without moments, the gap's dE/d ln V was on average 1.0 eV from the measured one and its dE/dP 7 meV per GPa, though a soft crystal's error per GPa can be many times that, and those tests say nothing of a magnet's slopes."}, "notes": ["The slopes leave out spin–orbit coupling, which can change them.", "The remaining notes are on the crystal's structure and ground state.", "In our tests on oxides, the gap in r²SCAN with a U missed measured ones by 0.5 eV on average, and was about as often too wide as too narrow.", "r²SCAN+U can choose the wrong magnetic order, or give one to a crystal that really has none."], "caution": "The crystal's structure or ground state is in some doubt; see the notes after the results.", "values": {"gap_slope_with_pressure_meV_per_GPa": 10.2, "gap_slope_with_log_volume_eV": -1.92, "least_direct_gap_slope_with_log_volume_eV": -1.93, "log_moment_slope_with_log_volume": 0.2, "hydrostatic_bulk_modulus_GPa": 189}, "measured": ["Measured on TaCrO4 (alloy, P42/mnm): bulk modulus 181 GPa."], "structure": {"cell": {"a": 12.336, "b": 3.877, "c": 6.581, "beta": 107.75}, "sites": [["Cr", "4i", 0.2034, 0, 0.3179], ["Ta", "4i", 0.1053, 0, 0.7269], ["O", "4i", 0.0552, 0, 0.3656], ["O", "4i", 0.1423, 0, 0.0137], ["O", "4i", 0.2602, 0, 0.6445], ["O", "4i", 0.364, 0, 0.301]], "relaxed_in": "r²SCAN+U (U = 1 eV on Cr)", "starting_structure": "a calculated one from the Alexandria database"}, "ground_state": {"method": "r²SCAN+U", "program": "dft", "energy_above_hull_meV_per_atom": 16, "band_gap_eV": 2.61, "band_gap_with_spin_orbit_eV": 2.61, "magnetic_order": "antiferromagnetic"}, "notes_on_the_results": {"notes": ["With 2% less and more volume (steps of 0.02 in ln V), and the shape and atoms relaxed, in the same magnetic order, the pressure changes by +3.94 and −3.61 GPa, which is a bulk modulus of 189 GPa. Each 1% of volume changes a by 0.39%, b by 0.29% and c by 0.33%, and the angles too.", "The r²SCAN+U gap changes by +40 meV when squeezed and by −37 meV when stretched, so dE/d ln V is −1.92 eV and dE/dP is 10.2 meV per GPa.", "The gap stays direct, so the least direct gap has nearly the same slope.", "The integral of the spin density's size, which is 0.52 μB per atom, changes by −0.38% when squeezed and by +0.41% when stretched, so d ln m/d ln V is 0.20.", "The remaining notes are on the crystal's structure and ground state.", "The crystal lies 16 meV per atom above another structure of this formula, one from the Materials Project in space group I4_1md."]}, "run_times": {"this_property": ["r²SCAN+U relaxation in a fixed cell, 7 runs (24 atoms, 144 k-points, spin-polarised): from 21 s to 1.7 min (both of those: 3 steps) on 16 vCPUs, summing to 5.0 min.", "r²SCAN+U single point with band energies, 3 runs (24 atoms, 144 k-points, bands at 36 k-points, spin-polarised): 12 to 22 s each on 16 vCPUs (AMD EPYC), summing to 50 s.", "Together these used 94 vCPU-minutes."]}}